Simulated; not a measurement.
{"formula": "Cu2O", "space_group": "Fd-3m", "property": "Seebeck coefficient against doping and temperature", "of": {"carriers": "electrons"}, "method": {"name": "Boltzmann equation at a constant relaxation time, on r²SCAN's bands with spin–orbit coupling", "program": "The DFT code and BoltzTraP2 26.3.1"}, "notes": ["BoltzTraP2 interpolated the bands from 30 k-points that symmetry leaves distinct, and misses further points near the edges by about 1 meV.", "Each mass is that of one parabolic band with as many electrons and the same conductivity or Seebeck coefficient. Those are of the electrons alone, and count the undoped crystal's own among them.", "While one sign of carrier conducts, the coefficient depends on how the relaxation time changes with energy, and not on its length. The second set of values has scattering in proportion to the density of states, which in doped crystals missed measurements by more, nearly always falling short, and sometimes had the wrong sign.", "The highest power factor is sought among the dopings of 10¹⁷ to 10²¹ per cm³ that give the coefficient the carriers' own sign, and leave the Fermi level within 0.5 eV of the gap.", "Doping only moves the Fermi level in the static crystal's bands, which is crude at 10²¹ per cm³. Phonon drag and polarons are left out, and whether the crystal can be so doped or so heated isn't calculated.", "The remaining notes are on the crystal's structure and ground state.", "r²SCAN binds monovalent Cu in oxides too weakly against divalent Cu and the metal, by about 0.1 eV for each Cu atom in our test against measurement. So it makes Cu₂O unstable against CuO and Cu, though the real one is stable.", "r²SCAN puts Cu's and Ag's filled d levels too high, so such a compound's gap is typically 0.8 to 1.5 eV too narrow, and can close."], "caution": "Some of these results are doubtful; see the notes after them.", "values": {"net_doping_per_cm3": [1e+18, 1e+19, 1e+20, 1e+21], "seebeck_coefficient_microvolt_per_K": {"300 K": [-500, -304, -128, -31], "600 K": [-590, -393, -203, -61], "900 K": [-630, -445, -251, -88]}, "seebeck_coefficient_with_scattering_by_density_of_states_microvolt_per_K": {"300 K": [-452, -259, -96, -19], "600 K": [-545, -348, -164, -38], "900 K": [-593, -400, -209, -58]}, "conductivity_over_relaxation_time_1e18_per_ohm_m_s": {"300 K": [0.027, 0.27, 2.6, 26], "600 K": [0.026, 0.26, 2.6, 26], "900 K": [0.027, 0.26, 2.6, 25]}, "undoped_seebeck_coefficient_microvolt_per_K": {"600 K": -272, "900 K": -198}, "undoped_seebeck_coefficient_with_scattering_by_density_of_states_microvolt_per_K": {"600 K": -688, "900 K": -562}, "undoped_conductivity_over_relaxation_time_1e18_per_ohm_m_s": {"600 K": 4.5e-05, "900 K": 0.0044}, "undoped_carriers_of_each_sign_per_cm3": {"600 K": 1100000000000000.0, "900 K": 1.1e+17}, "fermi_level_above_the_conduction_band_bottom_eV": {"300 K": [-0.08, -0.02, 0.06, 0.34], "600 K": [-0.22, -0.1, 0.04, 0.33], "900 K": [-0.38, -0.2, -0.01, 0.32]}, "conductivity_mass_in_electron_masses": {"300 K": [1.1, 1.1, 1.1, 1.1], "600 K": [1.1, 1.1, 1.1, 1.1], "900 K": [1.1, 1.1, 1.1, 1.1]}, "seebeck_mass_in_electron_masses": {"300 K": [1.1, 1.1, 1.1, 1.0], "600 K": [1.1, 1.1, 1.1, 1.0], "900 K": [1.1, 1.1, 1.1, 1.0]}, "highest_power_factor_over_relaxation_time_1e10_W_per_m_K2_s": {"300 K": 4.3, "600 K": 12, "900 K": 22}, "doping_at_that_power_factor_per_cm3": {"300 K": 1e+20, "600 K": 3e+20, "900 K": 4e+20}, "seebeck_coefficient_at_that_power_factor_microvolt_per_K": {"300 K": -128, "600 K": -132, "900 K": -138}, "gap_of_these_bands_eV": 1.2}, "structure": {"origin_choice": 2, "cell": {"a": 8.374}, "sites": [["Cu", "16c", 0, 0, 0], ["O", "8a", 0.125, 0.125, 0.125]], "relaxed_in": "r²SCAN", "starting_structure": "a calculated one from the Open Quantum Materials Database"}, "ground_state": {"method": "r²SCAN", "program": "dft", "energy_above_hull_meV_per_atom": 241, "magnetic_order": "none"}, "notes_on_the_results": {"notes": ["The undoped crystal's own electrons and holes change the coefficient by 10 μV/K or more up to 10¹⁸ per cm³ at 900 K, and the second set's often at heavier doping and lower temperature too. Those values hang on the gap, and on giving electrons and holes the same relaxation time. r²SCAN usually makes a gap too narrow. HSE06 gives these bands a gap of 2.55 eV.", "The bands have a gap of 1.20 eV, against a gap of 1.28 eV without spin–orbit coupling.", "Within 0.3 eV of their bottom, the conduction bands have minima at Γ (one valley).", "The undoped values hang on the gap, and the coefficient above all on the assumption that electrons and holes have the same relaxation time. At 600 K they hold only for a perfect crystal, since a real one's defects can outnumber so few carriers. At 600 K the coefficient can be tens of μV/K off, since the sums count no state over 18 kT from the Fermi level. At 300 K the gap is too wide for the sums to give them.", "The remaining notes are on the crystal's structure and ground state.", "Another structure of this formula, a measured one (COD 9007497) in space group Pn-3m, lies 215 meV per atom below the crystal."], "on_the_method": {"known_error": "In our only tests with gaps over 1 eV in r²SCAN, on three oxides and TiCoSb, whose gaps reach 2.2 eV, it fell short of all 14 measured coefficients, typically by a third."}}, "run_times": {"this_property": ["r²SCAN+SOC single point with band energies, 2 runs (6 atoms, 4×4×4 k-mesh): 13 s (bands at 20 k-points) and 15 s (bands at 34 k-points) on 4 vCPUs (AMD EPYC).", "BoltzTraP2, band interpolation and Boltzmann transport (6 atoms, 6 bands, 30 irreducible k-points): 5 s on 4 vCPUs (AMD EPYC).", "BoltzTraP2, band interpolation and search for valleys (6 atoms, 6 bands, 30 irreducible k-points): 3 s on 4 vCPUs (AMD EPYC).", "Together these used 2.4 vCPU-minutes."]}}